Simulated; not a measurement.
{"fragment": "SiH2I2", "formula": "SiH2I2", "face": "tetragonal WSi₂(112)", "about": "Part of a network of reactions for the thermal atomic layer deposition of WSi2 on itself. The slab was cut from the crystal at rev-vdW-DF2's lattice (a = 3.226, c = 7.858 Å), and is 8.4 Å thick, with its lowest 57% of atoms held and Si outermost. In rev-vdW-DF2 it had the lowest surface energy of 19 endings of 9 low-index faces that aren't polar, each in its smallest cell, at chemical potentials midway between those of the film's equilibria with its two neighbouring solids. In rev-vdW-DF2's tests of this slab with Cl, CO and an adatom, a finer k-mesh than the energies' moved an energy of adsorption by up to 0.005 eV (0.3%), a wider cell (where the site was the same) by 0.04 eV (2.4%), and more held layers by 0.09 eV (5.5%), where the percentages are of those energies' mean size. Its outer atoms shift off their symmetric places, in patterns that lie within 0.02 eV a cell of one another. The film is taken to be this form of the crystal, though it may grow in another, or be amorphous.", "method": "Plane-wave PAW DFT. rev-vdW-DF2 made the structures and vibrations, from starts that learned potentials proposed, and r²SCAN+rVV10, optB88-vdW and RPBE are single points on those structures. optB88-vdW is close kin to rev-vdW-DF2, so their agreement shows little, and RPBE has no dispersion, so it binds large fragments too weakly. A star marks what is adsorbed. Each fragment is alone in its cell on a clean face, where a film that grows is crowded and rough. Energies are electronic, with no zero-point energy unless they say so. The slab is W24Si60, with its lowest 48 atoms held, in a cell of 1.24 nm² by 25 Å, with a dipole correction. Its k-mesh is 2×2 shifted for structures and 3×3 for energies, which are extrapolated from a Gaussian smearing of 0.2 eV. Each energy had a search for lower electronic states. rev-vdW-DF2's also tested for a magnet, and the other methods have spin only where it found one. Free molecules and solids were relaxed in rev-vdW-DF2 too, in cells and meshes of their own, and each method has one cutoff for them and the slab. Atoms count as bonded within 1.22 times the sum of their covalent radii plus 0.1 Å, and hollows of different stacking aren't told apart. Wavenumbers are with the slab held still, so by the reduced mass the stretch of a bond to one of its atoms is too low, by up to about half where that atom is much the lighter.", "search": "The learned potential PET-MAD relaxed 112 starts, which were made by bringing the free molecule down onto the face, so a form that lies behind a barrier isn't among them. It then tried 64 changes to the lowest. Another learned potential relaxed 144 more starts. DFT relaxed 5 of the proposed structures.", "known_errors": ["Against 9 binding energies of H, O and small molecules on Ru, Rh and Ir, derived from measurements, the mean absolute error was 0.33 eV (29% of the mean size) in rev-vdW-DF2, 0.49 (43%) in r²SCAN+rVV10, 0.33 (29%) in optB88-vdW and 0.29 (25%) in RPBE. In rev-vdW-DF2, all of them were too strong. RPBE's error is mostly that of NH₃ and two alkanes, which it binds too weakly or not at all. In rev-vdW-DF2, 7 differences between them of over 0.2 eV (0.61 on average) were 25% off, and 100% had the right sign. So rev-vdW-DF2 missed our pass mark (0.2 eV and 25%, with differences under 50% off and 85% right in sign). Trends between faces are barely tested. No measured case had a halogen, a precursor or a large ligand, or was on Mo or a compound.", "A random 75 early fragments were searched again, about three times as hard and from another seed. In rev-vdW-DF2 that found a state over 0.1 eV lower (3% of a mean formation energy) in 6 of them, by at most 0.8 eV. The larger ones among them had had about 50 to 65 starts on PET-MAD, where later ones have 112."], "adsorption_energy_eV": {"reaction": "SiH2I2(g) → SiH2I2*", "rev-vdW-DF2": -0.63, "r²SCAN+rVV10": -0.66, "optB88-vdW": -0.7, "RPBE": 0.18, "range": "0.88 eV, 162% of their mean size (0.07 eV without RPBE)", "signs": "differ, but only by RPBE's"}, "formation_energy_eV": {"reaction": "2 HI(g) + SiH4(g) → SiH2I2* + 2 H2(g)", "rev-vdW-DF2": -1.97, "r²SCAN+rVV10": -2.06, "optB88-vdW": -2.07, "RPBE": -1.04, "range": "1.03 eV, 58% of their mean size (0.10 eV without RPBE)", "signs": "agree"}, "desorption": {"about": "Whole, by detailed balance with an ideal gas, assuming that every collision sticks with no barrier, on 15 sites a nm². It may react sooner. The adsorbate's atoms vibrate harmonically on a rigid slab, with imaginary modes and those under 50 cm⁻¹ raised to that, which understates the entropy of what is loosely bound.", "°C": [200, 300, 400], "rev-vdW-DF2_zero_point_change_on_adsorbing_eV": 0.01, "free_energy_of_adsorption_at_10_Pa_eV": {"rev-vdW-DF2": [0.66, 0.91, 1.17], "r²SCAN+rVV10": [0.63, 0.88, 1.14], "optB88-vdW": [0.59, 0.84, 1.09]}, "log10_rate_constant_per_s": {"rev-vdW-DF2": [10.7, 11.7, 12.3], "r²SCAN+rVV10": [10.4, 11.4, 12.1], "optB88-vdW": [9.9, 11.0, 11.8], "range": [0.8, 0.7, 0.5]}, "unbound_at_this_structure_or_too_weakly_bound_for_a_rate_in": ["RPBE"]}, "in_rev-vdW-DF2": {"bonded": "no bond to the slab", "bonds_to_the_slab_Å": "none, and the nearest contact is 2.80 Å", "own_bonds_Å": {"I1–Si2": 2.46, "Si2–H3": 1.49, "Si2–H4": 1.49, "Si2–I5": 2.47}, "bader_charge_e": 0.06, "bader_charges_e": {"I1": -0.48, "Si2": 2.24, "H3": -0.62, "H4": -0.62, "I5": -0.47}, "work_function_eV": {"clean": 4.63, "with_it": 4.19}, "largest_move_of_a_slab_atom_Å": 0.1, "wavenumbers_cm-1": "9 14 19 30 32 77 92 300 360 448 618 725 845 2138 2188", "structure_Å": "I1 0.00 0.00 3.29; Si2 -2.37 -0.64 3.04; H3 -2.84 -0.22 1.69; H4 -3.12 -0.02 4.17; I5 -2.67 -3.08 3.22"}, "run_times": ["a search for a fragment's poses with the learned potential PET-MAD (89 atoms): 413 s on 16 vCPUs (AMD EPYC).", "relaxations with a learned potential, and not DFT (89 atoms): 15 s on one shared H100.", "rev-vdW-DF2 relaxation of a slab, 6 runs (84 to 89 atoms): 26 to 326 s each on 16 vCPUs (AMD EPYC, Intel Xeon).", "rev-vdW-DF2 single point on a slab, with a search for lower electronic states, 3 runs (84 to 89 atoms): 16 to 199 s each on 16 vCPUs (AMD EPYC).", "r²SCAN+rVV10 single point on a slab, with a search for lower electronic states, 2 runs (84 to 89 atoms): 82 to 91 s each on 16 vCPUs (AMD EPYC).", "optB88-vdW single point on a slab, with a search for lower electronic states, 2 runs (84 to 89 atoms): 29 to 55 s each on 16 vCPUs (AMD EPYC).", "RPBE single point on a slab, with a search for lower electronic states, 2 runs (84 to 89 atoms): 19 to 32 s each on 16 vCPUs (AMD EPYC).", "rev-vdW-DF2 force constants of an adsorbate by finite differences in the DFT code (89 atoms): 391 s on 16 vCPUs (AMD EPYC)."]}